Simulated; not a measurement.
{"material": "amorphous Si₆₅Al₃₀B₅ oxynitride with 56% N", "nominal_atomic_percent": {"Al": 12.37, "B": 2.06, "N": 32.91, "O": 25.86, "Si": 26.8}, "how_its_cells_were_made": "The learned potential PET-MAD-S 1.6 cooled 6 melts of about 97 atoms (starting temperature 3900 to 4400 K) at 110 to 120 K/ps, with its pressure corrected to DFT's, to 45% of their starting temperature, and then to 300 K in a few ps. VASP, in r²SCAN+rVV10 without spin, then relaxed each glass's atoms and volume at 0 K. Springs kept the hot anions from pairing. So fast a quench leaves more disorder than a real glass has, and the composition may really crystallise or unmix.", "cell": "Number 2 of 6. One cell's values scatter about the glass's.", "atoms_in_the_cell": {"Al": 12, "B": 2, "N": 32, "O": 25, "Si": 26}, "structure": {"method": "A learned potential's quench, last relaxed in r²SCAN+rVV10 by our DFT code.", "cubic_cell_side_angstrom": 10.213, "positions_angstrom": {"Al": [[2.45, 6.1, 6.39], [6.58, 8.3, 0.06], [7.6, 5.73, 9.06], [5.37, 2.01, 7.06], [3.78, 4.29, 5.32], [3.84, 9.04, 9.9], [7.1, 5.3, 1.4], [4.98, 2.25, 1.73], [9.07, 7.6, 7.7], [0.37, 2.13, 8.45], [4.42, 6.34, 1.15], [1.4, 6.68, 0.94]], "B": [[4.03, 2.16, 9.04], [8.92, 6.61, 1.0]], "N": [[3.08, 3.3, 8.64], [1.12, 4.22, 3.0], [1.69, 6.85, 4.85], [6.62, 9.04, 3.5], [9.21, 2.68, 1.55], [1.99, 4.24, 5.9], [6.7, 1.34, 2.28], [3.99, 2.59, 5.91], [8.92, 5.38, 1.76], [9.35, 0.96, 7.89], [1.52, 6.37, 7.95], [6.37, 3.82, 2.28], [4.07, 4.43, 3.62], [9.62, 4.97, 5.03], [1.78, 9.01, 2.87], [4.24, 5.71, 6.37], [5.07, 2.44, 10.01], [7.96, 8.85, 8.47], [1.59, 1.49, 7.13], [3.24, 3.6, 1.26], [6.54, 4.76, 5.14], [2.85, 9.03, 8.09], [4.95, 8.13, 1.1], [3.8, 1.22, 3.01], [2.84, 0.21, 5.49], [2.74, 6.32, 2.17], [7.58, 6.78, 0.34], [0.99, 4.88, 0.18], [6.72, 0.98, 7.62], [9.2, 0.02, 2.65], [5.84, 6.28, 2.59], [4.12, 1.08, 8.12]], "O": [[5.72, 3.83, 7.73], [9.73, 7.69, 3.62], [2.36, 7.71, 10.09], [4.96, 5.38, 9.98], [9.36, 7.41, 6.08], [0.3, 9.88, 5.01], [0.27, 3.81, 7.99], [8.18, 2.96, 6.44], [9.87, 0.23, 0.11], [8.0, 0.4, 5.41], [5.47, 8.93, 8.97], [6.83, 6.15, 7.58], [4.12, 7.99, 3.82], [5.51, 0.83, 5.14], [6.21, 8.86, 6.33], [8.26, 3.0, 3.95], [1.25, 1.21, 2.12], [10.03, 7.37, 0.8], [9.25, 6.01, 8.55], [1.13, 2.28, 10.01], [7.17, 4.24, 9.86], [7.43, 9.5, 0.85], [0.64, 2.26, 4.8], [3.18, 0.09, 0.69], [0.18, 8.61, 8.51]], "Si": [[1.72, 7.94, 8.57], [6.5, 9.52, 7.82], [7.49, 10.07, 2.33], [2.57, 2.96, 7.0], [6.61, 9.8, 5.05], [9.28, 9.87, 8.94], [3.98, 1.2, 4.69], [10.13, 6.7, 4.87], [2.56, 7.57, 3.52], [9.97, 1.1, 1.51], [10.1, 4.18, 1.7], [2.58, 0.28, 2.18], [5.8, 5.28, 6.68], [1.22, 0.9, 5.48], [2.21, 3.49, 10.17], [0.49, 5.22, 8.69], [5.43, 7.97, 2.81], [0.11, 9.23, 3.49], [0.76, 3.91, 4.68], [8.13, 1.34, 6.78], [5.59, 3.93, 9.47], [8.15, 4.02, 5.18], [7.67, 2.67, 2.48], [2.93, 0.25, 7.27], [5.71, 4.84, 3.53], [2.77, 4.55, 2.54]]}}, "density": {"method": "The volume that VASP's r²SCAN+rVV10 gave after the learned potential's quench.", "known_error": "It was 4% from the measured density (root mean square) in 45 oxide glasses and dense films.", "g_per_cm3": 3.0}, "thermal_conductivity": {"method": "Calculated by the harmonic theory of Allen and Feldman, in r²SCAN+rVV10 without spin, by our plane-wave PAW DFT code. That relaxed the cell's atoms again at its volume, to 0.003 eV/Å, and found its force constants by perturbation theory, at 500 eV and Γ. They were interpolated to 4×4×4 wavevectors, with the long-ranged forces of the Born charges. A mode's diffusivity sums its couplings to the others by the heat flux, and we gave that sum's delta function a Gaussian's standard deviation of 1.8 meV, which is four spacings of the lower half of the modes. The modes have Bose–Einstein statistics, and the structure is frozen at every temperature. Anharmonicity, the long free paths of sound waves, any electrons' heat and a film's interfaces are left out.", "known_error": "It usually reads low, and it failed its check on films. For about 55 bulk oxide glasses at room temperature, it gave a median 0.8 of the measured value, and 0.65 to 1.1 for eight in ten. About a quarter of those were measured as diffusivities, which we multiplied by our own heat capacities. For 19 oxide and nitride films the median was 0.8 too, but that range was 0.5 to 1.6, and it predicted the changes between one laboratory's films no better than assuming none. In–Zn and In–Ga–Zn oxides read 0.45 to 0.75, and no oxide of Hf or Zr could be checked. Other temperatures are nearly unchecked, and the cold values can be much lower still, as Si₃N₄'s was at 100 K.", "cautions": ["Some of these results are doubtful; see the notes after them."], "at_300_k_w_per_m_k": 1.27, "along_x_y_and_z_at_300_k_w_per_m_k": [1.37, 1.14, 1.28], "by_temperature_w_per_m_k": {"100 K": 0.491, "150 K": 0.77, "200 K": 0.983, "250 K": 1.14, "300 K": 1.27, "400 K": 1.43, "500 K": 1.53, "600 K": 1.6}, "notes_on_the_results": {"cautions": ["In this cell, halving or doubling the Gaussian changes the value at 100 K by 14%."]}}, "dielectric_response": {"method": "Perturbation theory in r²SCAN+rVV10 by our DFT code, on a shifted 2×2×2 mesh, with the ions' part from the harmonic modes at Γ. One soft mode can dominate that part in a cell.", "known_error": "These weren't themselves checked against measurements. In 356 oxide cells both constants were a median 2% above those of a method in VASP, whose static constant erred by about 25% against measured oxides. That one was 1.6 to 1.8 times too high for five of nine films with much La or Zr, and only 0.4 to 0.6 of the four highest measured constants, those of Nb₂O₅, SrTa₂O₆, LaLuO₃ and a bismuth borate.", "electronic_dielectric_constant": 3.46, "static_dielectric_constant": 8.19, "mean_born_charges_e": {"Al": 2.79, "B": 1.95, "N": -2.3, "O": -1.94, "Si": 3.25}}, "run_times": ["r²SCAN+rVV10 relaxation, perturbation theory with a field and Allen–Feldman sums in our DFT code (97 atoms): 282 s on 16 vCPUs (AMD EPYC)."]}